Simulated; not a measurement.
{"formula": "IrAsS", "space_group": "Pca2_1", "property": "Seebeck coefficient against doping and temperature", "of": {"carriers": "electrons"}, "method": {"name": "Boltzmann equation at a constant relaxation time, on r²SCAN's bands with spin–orbit coupling", "program": "The DFT code and BoltzTraP2 26.3.1", "known_error": "In our only tests with gaps over 1 eV in r²SCAN, on three oxides and TiCoSb, whose gaps reach 2.2 eV, it fell short of all 14 measured coefficients, typically by a third."}, "notes": ["BoltzTraP2 interpolated the bands from 438 k-points that symmetry leaves distinct, and misses further points near the edges by about 2 meV.", "Each mass is that of one parabolic band with as many electrons and the same conductivity or Seebeck coefficient.", "The values without an axis are for grains of all orientations side by side.", "While one sign of carrier conducts, the coefficient depends on how the relaxation time changes with energy, and not on its length. The second set of values has scattering in proportion to the density of states, which in doped crystals missed measurements by more, nearly always falling short, and sometimes had the wrong sign.", "Doping only moves the Fermi level in the static crystal's bands, which is crude at 10²¹ per cm³. Phonon drag and polarons are left out, and whether the crystal can be so doped or so heated isn't calculated.", "The remaining notes are on the crystal's structure and ground state.", "The gap in r²SCAN is typically 20 to 30% too narrow, by our tests."], "caution": "Some of these results are doubtful; see the notes after them.", "structure": {"cell": {"a": 5.811, "b": 5.815, "c": 5.807}, "sites": [["Ir", "4a", 0.0015, 0.2459, 0], ["As", "4a", 0.1167, 0.6336, 0.1162], ["S", "4a", 0.1129, 0.1355, 0.3871]], "relaxed_in": "r²SCAN", "starting_structure": "a calculated one from the Open Quantum Materials Database"}, "values": {"net_doping_per_cm3": [1e+18, 1e+19, 1e+20, 1e+21], "seebeck_coefficient_microvolt_per_K": {"300 K": [-436, -243, -87, -23], "600 K": [-528, -332, -152, -63], "900 K": [-591, -394, -208, -108]}, "seebeck_coefficient_with_scattering_by_density_of_states_microvolt_per_K": {"300 K": [-385, -195, -51, 24], "600 K": [-472, -276, -98, 25], "900 K": [-522, -325, -137, 8]}, "seebeck_coefficient_by_axis_microvolt_per_K": {"a": {"300 K": [-438, -244, -87, -22], "600 K": [-530, -333, -153, -63], "900 K": [-592, -395, -210, -107]}, "b": {"300 K": [-436, -243, -87, -20], "600 K": [-529, -332, -153, -55], "900 K": [-590, -393, -208, -97]}, "c": {"300 K": [-436, -243, -86, -26], "600 K": [-527, -330, -150, -72], "900 K": [-590, -393, -208, -118]}}, "conductivity_over_relaxation_time_1e18_per_ohm_m_s": {"300 K": [0.042, 0.41, 3.8, 20], "600 K": [0.038, 0.38, 3.5, 20], "900 K": [0.033, 0.33, 3.1, 19]}, "conductivity_over_relaxation_time_by_axis_1e18_per_ohm_m_s": {"a": {"300 K": [0.039, 0.39, 3.6, 20], "600 K": [0.036, 0.36, 3.3, 19], "900 K": [0.031, 0.31, 2.9, 19]}, "b": {"300 K": [0.043, 0.43, 3.9, 22], "600 K": [0.039, 0.39, 3.6, 21], "900 K": [0.034, 0.34, 3.2, 20]}, "c": {"300 K": [0.043, 0.43, 3.9, 20], "600 K": [0.039, 0.39, 3.6, 20], "900 K": [0.034, 0.34, 3.1, 20]}}, "undoped_seebeck_coefficient_microvolt_per_K": {"900 K": -291}, "undoped_seebeck_coefficient_with_scattering_by_density_of_states_microvolt_per_K": {"900 K": -857}, "undoped_seebeck_coefficient_by_axis_microvolt_per_K": {"a": {"900 K": -282}, "b": {"900 K": -324}, "c": {"900 K": -268}}, "undoped_conductivity_over_relaxation_time_1e18_per_ohm_m_s": {"900 K": 0.00046}, "undoped_conductivity_over_relaxation_time_by_axis_1e18_per_ohm_m_s": {"a": {"900 K": 0.00044}, "b": {"900 K": 0.00046}, "c": {"900 K": 0.00048}}, "undoped_carriers_of_each_sign_per_cm3": {"900 K": 9500000000000000.0}, "fermi_level_above_the_conduction_band_bottom_eV": {"300 K": [-0.07, 0.0, 0.11, 0.4], "600 K": [-0.19, -0.07, 0.08, 0.38], "900 K": [-0.34, -0.16, 0.04, 0.34]}, "conductivity_mass_in_electron_masses": {"300 K": [0.68, 0.68, 0.74, 1.4], "600 K": [0.74, 0.75, 0.8, 1.4], "900 K": [0.85, 0.86, 0.92, 1.4]}, "seebeck_mass_in_electron_masses": {"300 K": [0.64, 0.64, 0.66, 0.75], "600 K": [0.66, 0.66, 0.67, 1.1], "900 K": [0.71, 0.71, 0.74, 1.3]}, "highest_power_factor_over_relaxation_time_1e10_W_per_m_K2_s": {"300 K": 3.2, "600 K": 8.1, "900 K": 23}, "doping_at_that_power_factor_per_cm3": {"300 K": 4e+19, "600 K": 1e+20, "900 K": 1e+21}, "seebeck_coefficient_at_that_power_factor_microvolt_per_K": {"300 K": -133, "600 K": -146, "900 K": -108}, "gap_of_these_bands_eV": 1.6}, "ground_state": {"method": "r²SCAN", "program": "dft", "energy_above_hull_meV_per_atom": 0, "magnetic_order": "none"}, "notes_on_the_results": {"notes": ["The bands have a gap of 1.60 eV, against a gap of 1.67 eV without spin–orbit coupling.", "Within 0.3 eV of their bottom, the conduction bands have minima at Γ (one valley).", "The undoped values hang on the gap, and the coefficient above all on the assumption that electrons and holes have the same relaxation time. At 900 K they hold only for a perfect crystal, since a real one's defects can outnumber so few carriers. At 900 K the coefficient can be tens of μV/K off, since the sums count no state over 18 kT from the Fermi level. At 300 and 600 K the gap is too wide for the sums to give them.", "The highest power factor is sought among the dopings of 10¹⁷ to 10²¹ per cm³ that give the coefficient the carriers' own sign, and leave the Fermi level within 0.5 eV of the gap. At 900 K it is still rising at one of those limits."]}, "run_times": {"this_property": ["r²SCAN+SOC single point with band energies, 3 runs (12 atoms, 54 k-points): from 21 s (bands at 45 k-points) to 72 s (bands at 228 k-points) on 16 vCPUs (AMD EPYC), summing to 2.5 min.", "BoltzTraP2, band interpolation and Boltzmann transport (12 atoms, 24 bands, 438 irreducible k-points): 11 s on 4 vCPUs (AMD EPYC).", "BoltzTraP2, band interpolation and search for valleys (12 atoms, 24 bands, 438 irreducible k-points): 5 s on 4 vCPUs (AMD EPYC).", "Together these used 41 vCPU-minutes."]}}